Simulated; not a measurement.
{"formula": "LiZnPO4", "space_group": "Pna2_1", "property": "surface energy and band edges", "of": {"face": "(0 1 0)", "termination": "O, with LiZnPO2 at 1.57 Å beneath it as cut"}, "method": {"name": "r²SCAN on a slab, with HSE06 for the band edges that are marked so", "program": "dft", "known_error": "In our tests on ten faces, ionisation energies were on average 0.4 eV off in HSE06 and 0.8 in r²SCAN, and up to 1.1 and 1.7 too low (MgO), and seven faces' affinities 0.3 and 0.4 eV off on average, and up to 0.9 and 1.2; the surface energy is untested."}, "notes": ["The band edges are the crystal's own, and leave out the face's states in the gap.", "The cut isn't flat, but goes round some atoms.", "The cut breaks 6.0 Li–O (1.95 to 1.96 Å) and 6.0 Zn–O (1.95 to 1.96 Å) bonds per nm², for the two new faces together.", "The slab is bare and stoichiometric. A learned potential (PET-OMat) chose its cut and starting positions, from which r²SCAN relaxed it, with its middle held. A reconstruction may have been missed.", "The remaining notes are on the crystal's structure and ground state.", "The gap in r²SCAN is typically 20 to 30% too narrow, by our tests."], "structure": {"cell": {"a": 10.007, "b": 4.96, "c": 6.652}, "sites": [["Li", "4a", 0.1546, 0.1848, 0], ["Zn", "4a", 0.1551, 0.1851, 0.5004], ["P", "4a", 0.0935, 0.6833, 0.7502], ["O", "4a", 0.0559, 0.2433, 0.2519], ["O", "4a", 0.1143, 0.3749, 0.7492], ["O", "4a", 0.1594, 0.7988, 0.5588], ["O", "4a", 0.1603, 0.8003, 0.94]], "relaxed_in": "r²SCAN", "starting_structure": "a calculated one from the Materials Project", "slab": {"atoms": 140, "thickness_A": 24.8, "surface_cell": {"a": 6.65, "b": 10.01, "gamma": 90.0}}}, "values": {"surface_energy_J_per_m2": 0.91, "ionisation_energy_eV": 7.81, "electron_affinity_eV": 2.88, "ionisation_energy_hse06_eV": 8.73, "electron_affinity_hse06_eV": 2.46, "gap_at_face_eV": 4.25, "filled_surface_states_above_valence_top_eV": 0.48, "empty_surface_states_below_conduction_bottom_eV": 0.2, "tensile_surface_stress_averaged_over_directions_N_per_m": 0.3, "outer_atoms_move_out_from_slab_middle_A": {"O": -0.34}}, "ground_state": {"method": "r²SCAN", "program": "dft", "energy_above_hull_meV_per_atom": 0, "magnetic_order": "none"}, "run_times": {"this_property": ["The learned potential PET-OMat, first guess at the structure, which DFT may not use (28 atoms): 11 s on 4 vCPUs (AMD EPYC).", "The learned potential PET-OMat, screening and relaxations of candidate slabs, 5 runs: from 2.0 min (at most 128 atoms, 1 face) to 14 min (at most 128 atoms, 12 faces) on 16 vCPUs, summing to 26 min.", "r²SCAN relaxation in a fixed cell, 4 runs (cell with vacuum): from 28 s (56 atoms, 12 k-points, 7 steps) to 74 s (140 atoms, 6 k-points, 7 steps) on 16 vCPUs (AMD EPYC), summing to 3.5 min.", "r²SCAN single point, 11 runs: from 15 s (84 atoms, 4 k-points, cell with vacuum) to 5.8 min (140 atoms, 44 k-points, cell with vacuum) on 16 vCPUs (AMD EPYC), summing to 19 min.", "r²SCAN single point, 5 runs: from 18 s (28 atoms, 40 k-points) to 29 s (28 atoms, 42 k-points) on 4 vCPUs (AMD EPYC), summing to 2.1 min.", "r²SCAN single point with band energies, 2 runs (cell with vacuum): 79 s (84 atoms, 20 k-points, bands at 29 k-points) and 2.2 min (140 atoms, 8 k-points, bands at 14 k-points) on 16 vCPUs (AMD EPYC).", "r²SCAN single point with band energies, 2 runs (28 atoms, bands at 1 k-point): 14 s (16 k-points) and 17 s (30 k-points) on 4 vCPUs (AMD EPYC).", "HSE06 single point with band energies (28 atoms, 16 k-points, bands at 1 k-point): 21 s on 16 vCPUs (AMD EPYC).", "HSE06 single point, 2 runs (cell with vacuum): 50 s (56 atoms, 6 k-points) and 78 s (84 atoms, 4 k-points) on 16 vCPUs (AMD EPYC).", "Together these used 15 vCPU-hours.", "These runs were for 4 cuts of its faces together."]}}